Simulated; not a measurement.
{"subject": "A step of wet etching: the Si–O bond of Si(OSiH₃)₃–OH, attacked in water by NH₂OH, by its O, with 3 further water molecules", "context": "The cluster is a free molecule that stands for one site of SiO₂, with no lattice to hold it. The etchant is met in hydroxylamine strippers. Clusters and etchants are crossed systematically, so this needn't be a workable etch, and one step's rate isn't a film's etch rate.", "cluster_smiles": "[SiH3]O[Si:1](O[SiH3])(O[SiH3])[OH:2]", "etchant_smiles": "[OH:3]N", "numbered_atoms": "1 is the centre, 2 leaves it, and 3 or an atom like it attacks. Protons on N, O, S and halogens are free to move, so the names are of the starting forms.", "total_charge": 0, "method": {"search": "A learned potential (OrbMol-v2), with a correction for the solvent that we fitted to DFT, searched at random for the complexes, intermediates and saddles, with protons passing directly or by way of the other molecules. It kept only paths on which the named etchant breaks the named bond, though a water may bind the centre too, and which leave the cluster's other bonds whole. So an attack by another of the molecules, on another bond or on a capping group may be faster. Most of that search ran on a quicker network that we taught to copy the potential, which then refined the lowest. All structures are closed shells, so no path by way of radicals, or of the solid's own electrons and holes, was searched.", "structures_and_vibrations": "B3LYP-D4 in PySCF, in a C-PCM continuum of water with SMD's radii (but at least 2 Å for metals), then converged the lowest candidates, followed each saddle downhill to both its ends by relaxations in short steps, and gave the vibrations, by differences of its forces. Its basis is def2-SVP on H to F, and def2-TZVP on heavier atoms without the main groups' f functions, with diffuse functions on N, chalcogens and halogens. Every structure, vibration and energy here is from DFT or beyond. ", "energies": "Final energies are single points by PySCF, in the def2-TZVPD basis with density fitting, in SMD's continuum of water at 25 °C, with SMD18's radii for Br and I and at least 2 Å for each metal. Elements past Kr have def2's scalar-relativistic core potentials, and there is no other relativity, no spin–orbit coupling and no counterpoise correction. The second continuum is C-PCM, with 1.2 times the van der Waals radii (1.32 Å for H, and at least 2.4 Å for metals) and no surface tensions. The values in a vacuum are on the same structures. There most ions with two or more negative charges don't bind their last electrons, which only the basis holds in. CCSD(T) is a composite estimate of its basis limit in a vacuum, with ωB97M-V's solvation energy added: Hartree–Fock in quadruple zeta, MP2's correlation extrapolated from triple and quadruple zeta (both by PySCF), and Psi4's DLPNO-CCSD(T) less its local MP2 in triple zeta, with its normal cut-offs, but for a tight one on pairs and looser ones on triples. The bases are jun-cc-pV(n+d)Z for H, B to F and Al to Cl, cc-pwCVnZ for the d block, and aug-cc-pwCVnZ less its highest diffuse shell for the heavier p block, with core potentials from Cu on. The d block's outer cores and the heavier p block's d shells are correlated, and other cores are frozen. On 14 small reactions of ours, the local approximation was 0.014 eV (0.6% of their mean size) from canonical CCSD(T) on average, and at most 0.04 eV (3%), and bound every complex a little too weakly.", "charges_and_bond_orders": "Charges, Wiberg's bond orders (both in intrinsic atomic orbitals) and frontier levels are ωB97M-V's in SMD. Atoms are numbered by their lines in that point's own structure, and angles are in degrees.", "free_energies": "A free energy adds to each method's energy the zero-point and thermal terms of a rigid rotor and harmonic oscillator, with Grimme's free-rotor entropy for soft modes, at 1 mol/L. Each state is the lowest arrangement that was found for it, with no symmetry number or entropy of conformers, so values are for one bond. Changes of conformer and of hydrogen bonds, the moves of protons away from an intermediate's centre or within the reactants' and products' complexes, and a metal's uptake of water are all taken to be fast.", "barriers_and_rates": "The barrier is the largest rise in free energy along the path, from the separate reactants, their complex, or any intermediate that is reached before that rise's top. B3LYP-D4, with estimated thermal terms, judges which minima off the path are so reached. But where such a minimum seemed deep enough to raise the barrier, and its way in lay within about 30 kJ/mol of that top, ωB97M-V at 25 °C settles it for all methods. Every method's barrier is along the path that is lowest by ωB97M-V, which needn't be its own lowest. Rates are Eyring's, with no tunnelling or recrossing. The continuum is that of pure water at 25 °C at every temperature, which is a rough stand-in for a hot or concentrated bath, and its own entropy is counted in the energy. Bringing molecules together costs a gas's entropy here, so a barrier from the separate reactants probably grows too fast with temperature, by roughly 15 kJ/mol in 100 K, and these rates give no reliable activation energy."}, "known_errors": "These calculations missed their check against measurements, in every method. On 31 measured rates of molecules in water, ωB97M-V's barriers are 13 kJ/mol (17%) off on average, which is over a hundredfold in rate. It orders 49 of 53 clearly different pairs of molecules' rates rightly, but its differences are about as far off as the measured ones are large. Against 19 etch rates of Si, Ge and their compounds, each taken as one site's barrier, it's 27 kJ/mol (30%) off, and orders only 16 of 21 clear pairs rightly, so it doesn't predict selectivities. Its 22 activation energies are 30 kJ/mol (51%) too low on average. No molecule tested an oxidation, fluoride's attack on Si, or any bond of Si or Ge but Si–O, and nothing tested HfO₂, ZrO₂, a low-k film or any III–V compound but AlN. For Si–O bonds, ωB97M-V's barriers are 13 kJ/mol (19%) too high on average for four methylsiloxanes with H₃O⁺ and OH⁻, but 30 (30%) too low against six etch rates of silica. In our own tests, three new searches in place of the one, with an earlier and less thorough way of following them up, moved 102 barriers by 4 kJ/mol (6%) on average, 13 of them by over 10, and by at most 26. Converging and vibrating the structures again in a triple-zeta basis on every atom moved 21 smaller cases' barriers by 1.2 kJ/mol (1.4%) on average, and by at most 4. The forces leave out the grid's response. Adding it, on a finer grid, moved 34 structures' free energies by 0.3 kJ/mol on average (0.4% of a typical barrier), and by at most 3.", "separate_reactants": {"about": "The zero of every level is the cluster alone at 1 mol/L, and the etchant together with its waters at 1 mol/L, each in the continuum.", "cluster": {"centre": "Si2", "centre's_charge": 1.96, "centre's_neighbours": [{"atoms": "Si2–O1", "group": "OH, which leaves", "length_ang": 1.63, "bond_order": 0.76, "charge": -0.91, "hydrogen_bonds_accepted": 0}, {"atoms": "Si2–O3", "group": "O(Si)", "length_ang": 1.622, "bond_order": 0.72, "charge": -1.02, "hydrogen_bonds_accepted": 0, "angle_from_the_leaving_atom": 111}, {"atoms": "Si2–O5", "group": "O(Si)", "length_ang": 1.616, "bond_order": 0.73, "charge": -1.02, "hydrogen_bonds_accepted": 0, "angle_from_the_leaving_atom": 106}, {"atoms": "Si2–O7", "group": "O(Si)", "length_ang": 1.622, "bond_order": 0.72, "charge": -1.02, "hydrogen_bonds_accepted": 0, "angle_from_the_leaving_atom": 111}], "highest_filled_eV": -11.045, "lowest_empty_eV": 0.694}, "etchant_with_its_waters": {"molecules": "H₃NO + 3 H₂O", "highest_filled_eV": -10.059}}, "mechanism": "associative: the centre takes a new group, and the bond breaks afterwards", "lowest_path_found": [{"point": "the reactants' complex", "molecules": "Si₄H₉O₄⁻ + H₄NO⁺ + 3 H₂O", "free_energy_at_25_C_kJ_per_mol": {"ωB97M-V": 28.0, "PBE0-D3(BJ)": 18.1, "r²SCAN-D4": 15.7, "LC-ωPBE-D3(BJ)": 23.9, "ωB97M-V in C-PCM": 33.8}, "energy_without_thermal_terms_by_ωB97M-V_kJ_per_mol": -37.7, "centre": "Si3", "centre's_charge": 1.88, "centre's_neighbours": [{"atoms": "Si3–O8", "group": "O, which leaves", "length_ang": 1.58, "bond_order": 0.96, "charge": -1.04, "hydrogen_bonds_accepted": 2}, {"atoms": "Si3–O2", "group": "O(Si)", "length_ang": 1.66, "bond_order": 0.65, "charge": -1.01, "hydrogen_bonds_accepted": 1, "angle_from_the_leaving_atom": 112}, {"atoms": "Si3–O4", "group": "O(Si)", "length_ang": 1.642, "bond_order": 0.69, "charge": -1.02, "hydrogen_bonds_accepted": 0, "angle_from_the_leaving_atom": 113}, {"atoms": "Si3–O6", "group": "O(Si)", "length_ang": 1.64, "bond_order": 0.69, "charge": -1.02, "hydrogen_bonds_accepted": 0, "angle_from_the_leaving_atom": 114}]}, {"point": "saddle 1", "what": "Between the two ends of its descents, Si3–O9 forms.", "unstable_mode_per_cm": "99i", "that_mode_mostly_changes": ["Si3–O9"], "free_energy_at_25_C_kJ_per_mol": {"ωB97M-V": 49.9, "PBE0-D3(BJ)": 52.3, "r²SCAN-D4": 42.8, "LC-ωPBE-D3(BJ)": 52.4, "ωB97M-V in C-PCM": 57.4}, "energy_without_thermal_terms_by_ωB97M-V_kJ_per_mol": -20.5, "centre": "Si3", "centre's_charge": 1.89, "centre's_neighbours": [{"atoms": "Si3–O8", "group": "OH, which leaves", "length_ang": 1.62, "bond_order": 0.8, "charge": -0.91, "hydrogen_bonds_accepted": 0}, {"atoms": "Si3–O2", "group": "O(Si)", "length_ang": 1.667, "bond_order": 0.64, "charge": -1.02, "hydrogen_bonds_accepted": 0, "angle_from_the_leaving_atom": 101}, {"atoms": "Si3–O4", "group": "O(Si)", "length_ang": 1.643, "bond_order": 0.69, "charge": -1.01, "hydrogen_bonds_accepted": 0, "angle_from_the_leaving_atom": 119}, {"atoms": "Si3–O6", "group": "O(Si)", "length_ang": 1.641, "bond_order": 0.69, "charge": -1.01, "hydrogen_bonds_accepted": 0, "angle_from_the_leaving_atom": 119}, {"atoms": "Si3–O9", "group": "O(N)", "length_ang": 2.446, "bond_order": 0.16, "charge": -0.6, "hydrogen_bonds_accepted": 2, "angle_from_the_leaving_atom": 82}]}, {"point": "intermediate 1", "what": "an adduct", "molecules": "Si₄H₁₃NO₅ + 3 H₂O", "free_energy_at_25_C_kJ_per_mol": {"ωB97M-V": 31.4, "PBE0-D3(BJ)": 34.0, "r²SCAN-D4": 27.1, "LC-ωPBE-D3(BJ)": 30.6, "ωB97M-V in C-PCM": 39.6}, "energy_without_thermal_terms_by_ωB97M-V_kJ_per_mol": -44.9, "centre": "Si3", "centre's_charge": 1.85, "centre's_neighbours": [{"atoms": "Si3–O8", "group": "OH, which leaves", "length_ang": 1.669, "bond_order": 0.71, "charge": -0.9, "hydrogen_bonds_accepted": 0}, {"atoms": "Si3–O2", "group": "O(Si)", "length_ang": 1.667, "bond_order": 0.67, "charge": -1.02, "hydrogen_bonds_accepted": 0, "angle_from_the_leaving_atom": 121}, {"atoms": "Si3–O4", "group": "O(Si)", "length_ang": 1.675, "bond_order": 0.66, "charge": -1.02, "hydrogen_bonds_accepted": 0, "angle_from_the_leaving_atom": 124}, {"atoms": "Si3–O6", "group": "O(Si)", "length_ang": 1.726, "bond_order": 0.56, "charge": -1.02, "hydrogen_bonds_accepted": 0, "angle_from_the_leaving_atom": 92}, {"atoms": "Si3–O9", "group": "O(N)", "length_ang": 1.889, "bond_order": 0.43, "charge": -0.6, "hydrogen_bonds_accepted": 1, "angle_from_the_leaving_atom": 85}]}, {"point": "saddle 2", "what": "Between the two ends of its descents, H25 moves from N10 to O8.", "unstable_mode_per_cm": "964i", "that_mode_mostly_changes": ["N10–H25", "O8–H25"], "free_energy_at_25_C_kJ_per_mol": {"ωB97M-V": 71.3, "PBE0-D3(BJ)": 67.8, "r²SCAN-D4": 57.6, "LC-ωPBE-D3(BJ)": 67.2, "ωB97M-V in C-PCM": 74.5}, "energy_without_thermal_terms_by_ωB97M-V_kJ_per_mol": 4.9, "note": "By ωB97M-V, with the thermal terms, it lies under a neighbouring minimum, and so is no barrier from that side.", "centre": "Si3", "centre's_charge": 1.85, "centre's_neighbours": [{"atoms": "Si3–O8", "group": "OH₂, which leaves", "length_ang": 1.809, "bond_order": 0.5, "charge": -0.81, "hydrogen_bonds_accepted": 0}, {"atoms": "Si3–O2", "group": "O(Si)", "length_ang": 1.663, "bond_order": 0.68, "charge": -1.02, "hydrogen_bonds_accepted": 0, "angle_from_the_leaving_atom": 90}, {"atoms": "Si3–O4", "group": "O(Si)", "length_ang": 1.678, "bond_order": 0.65, "charge": -1.0, "hydrogen_bonds_accepted": 1, "angle_from_the_leaving_atom": 90}, {"atoms": "Si3–O6", "group": "O(Si)", "length_ang": 1.729, "bond_order": 0.56, "charge": -1.02, "hydrogen_bonds_accepted": 0, "angle_from_the_leaving_atom": 173}, {"atoms": "Si3–O9", "group": "O(N)", "length_ang": 1.741, "bond_order": 0.62, "charge": -0.62, "hydrogen_bonds_accepted": 0, "angle_from_the_leaving_atom": 87}], "other_changing_bonds": [{"atoms": "O8–H25", "length_ang": 1.199, "bond_order": 0.42}, {"atoms": "N10–H25", "length_ang": 1.285, "bond_order": 0.42}]}, {"point": "intermediate 2", "what": "an adduct", "molecules": "Si₄H₁₃NO₅ + 3 H₂O", "free_energy_at_25_C_kJ_per_mol": {"ωB97M-V": 72.5, "PBE0-D3(BJ)": 74.3, "r²SCAN-D4": 66.1, "LC-ωPBE-D3(BJ)": 73.2, "ωB97M-V in C-PCM": 75.9}, "energy_without_thermal_terms_by_ωB97M-V_kJ_per_mol": -2.7, "centre": "Si3", "centre's_charge": 1.86, "centre's_neighbours": [{"atoms": "Si3–O8", "group": "OH₂, which leaves", "length_ang": 1.888, "bond_order": 0.42, "charge": -0.73, "hydrogen_bonds_accepted": 0}, {"atoms": "Si3–O2", "group": "O(Si)", "length_ang": 1.657, "bond_order": 0.69, "charge": -1.02, "hydrogen_bonds_accepted": 0, "angle_from_the_leaving_atom": 88}, {"atoms": "Si3–O4", "group": "O(Si)", "length_ang": 1.673, "bond_order": 0.65, "charge": -1.0, "hydrogen_bonds_accepted": 1, "angle_from_the_leaving_atom": 88}, {"atoms": "Si3–O6", "group": "O(Si)", "length_ang": 1.719, "bond_order": 0.57, "charge": -1.02, "hydrogen_bonds_accepted": 0, "angle_from_the_leaving_atom": 176}, {"atoms": "Si3–O9", "group": "O(N)", "length_ang": 1.704, "bond_order": 0.67, "charge": -0.63, "hydrogen_bonds_accepted": 0, "angle_from_the_leaving_atom": 88}]}, {"point": "saddle 3", "what": "Between the two ends of its descents, Si3–O8 breaks.", "unstable_mode_per_cm": "97i", "that_mode_mostly_changes": ["Si3–O8"], "free_energy_at_25_C_kJ_per_mol": {"ωB97M-V": 76.9, "PBE0-D3(BJ)": 82.5, "r²SCAN-D4": 74.8, "LC-ωPBE-D3(BJ)": 82.7, "ωB97M-V in C-PCM": 82.0}, "energy_without_thermal_terms_by_ωB97M-V_kJ_per_mol": 5.9, "centre": "Si3", "centre's_charge": 1.88, "centre's_neighbours": [{"atoms": "Si3–O8", "group": "OH₂, which leaves", "length_ang": 2.279, "bond_order": 0.21, "charge": -0.73, "hydrogen_bonds_accepted": 0}, {"atoms": "Si3–O2", "group": "O(Si)", "length_ang": 1.644, "bond_order": 0.69, "charge": -1.0, "hydrogen_bonds_accepted": 1, "angle_from_the_leaving_atom": 80}, {"atoms": "Si3–O4", "group": "O(Si)", "length_ang": 1.665, "bond_order": 0.66, "charge": -1.02, "hydrogen_bonds_accepted": 0, "angle_from_the_leaving_atom": 178}, {"atoms": "Si3–O6", "group": "O(Si)", "length_ang": 1.634, "bond_order": 0.72, "charge": -1.01, "hydrogen_bonds_accepted": 0, "angle_from_the_leaving_atom": 80}, {"atoms": "Si3–O9", "group": "O(N)", "length_ang": 1.663, "bond_order": 0.71, "charge": -0.64, "hydrogen_bonds_accepted": 0, "angle_from_the_leaving_atom": 77}], "other_imaginary_modes_counted_as_real_per_cm": ["27i"]}, {"point": "the products' complex", "molecules": "Si₄H₁₁NO₄ + 4 H₂O", "free_energy_at_25_C_kJ_per_mol": {"ωB97M-V": 38.7, "PBE0-D3(BJ)": 39.8, "r²SCAN-D4": 36.6, "LC-ωPBE-D3(BJ)": 41.9, "ωB97M-V in C-PCM": 43.5}, "energy_without_thermal_terms_by_ωB97M-V_kJ_per_mol": -21.3, "centre": "Si3", "centre's_charge": 1.94, "centre's_neighbours": [{"atoms": "Si3–O8", "group": "OH₂, which leaves", "length_ang": 3.876, "bond_order": 0, "charge": -0.81, "hydrogen_bonds_accepted": 1}, {"atoms": "Si3–O2", "group": "O(Si)", "length_ang": 1.621, "bond_order": 0.73, "charge": -1.01, "hydrogen_bonds_accepted": 1}, {"atoms": "Si3–O4", "group": "O(Si)", "length_ang": 1.612, "bond_order": 0.75, "charge": -1.01, "hydrogen_bonds_accepted": 0}, {"atoms": "Si3–O6", "group": "O(Si)", "length_ang": 1.611, "bond_order": 0.75, "charge": -1.01, "hydrogen_bonds_accepted": 0}, {"atoms": "Si3–O9", "group": "O(N)", "length_ang": 1.654, "bond_order": 0.69, "charge": -0.65, "hydrogen_bonds_accepted": 0}]}], "barrier": {"at_25_C_kJ_per_mol": {"ωB97M-V": 76.9, "PBE0-D3(BJ)": 82.5, "r²SCAN-D4": 74.8, "LC-ωPBE-D3(BJ)": 82.7, "ωB97M-V in C-PCM": 82.0}, "range_over_the_methods_kJ_per_mol": 7.9, "that_range_as_percent_of_ωB97M-V's_barrier": 10, "by_ωB97M-V_it_runs": "from the separate reactants to saddle 3", "its_parts_by_ωB97M-V_kJ_per_mol": {"energy_in_a_vacuum": -4.9, "the_continuum": 10.9, "zero_point_energy": 10.0, "thermal_enthalpy": -2.7, "minus_T_times_entropy": 63.7}, "the_same_rise_by_the_structures'_B3LYP-D4_kJ_per_mol": 81.7}, "rates": [{"celsius": 25, "barrier_by_ωB97M-V_kJ_per_mol": 76.9, "log10_of_the_rate_per_second_with_1_mol_per_L_of_etchant": {"ωB97M-V": -0.7, "PBE0-D3(BJ)": -1.7, "r²SCAN-D4": -0.3, "LC-ωPBE-D3(BJ)": -1.7, "ωB97M-V in C-PCM": -1.6}, "log10_of_the_dilute_rate_constant_from_the_separate_reactants_by_ωB97M-V_L_per_mol_s": -0.7}, {"celsius": 80, "barrier_by_ωB97M-V_kJ_per_mol": 88.5, "log10_of_the_rate_per_second_with_1_mol_per_L_of_etchant": {"ωB97M-V": -0.2, "PBE0-D3(BJ)": -1.1, "r²SCAN-D4": 0.1, "LC-ωPBE-D3(BJ)": -1.1, "ωB97M-V in C-PCM": -1.0}}], "net_reaction": {"about": "That bond's reaction with the neutral reagent, between separate molecules in the continuum with no explicit water, each at 1 mol/L but for water, which is pure. Against eight measured equilibria, ωB97M-V's net reactions are 28 kJ/mol (109%) too favourable for the four in which HF replaces a borate's OH, and 6 (47%) off on average for the rest.", "smiles": "NO + O[Si](O[SiH3])(O[SiH3])O[SiH3] >> NO[Si](O[SiH3])(O[SiH3])O[SiH3] + O", "free_energy_at_25_C_kJ_per_mol": {"ωB97M-V": 11.5, "PBE0-D3(BJ)": 14.6, "r²SCAN-D4": 11.8, "LC-ωPBE-D3(BJ)": 14.0, "CCSD(T)": 11.0, "ωB97M-V in C-PCM": 15.2}, "energy_without_thermal_terms_by_ωB97M-V_kJ_per_mol": -5.7}, "other_saddles_or_held_points": {"about": "These are the structures' own B3LYP-D4 energies, with no thermal terms, above the reactants' complex. None is on the paths above.", "list": [{"between": ["the products' complex", "intermediate 1"], "is_a_saddle": true, "energy_kJ_per_mol": 81.3, "changing_bonds_ang": ["Si–O 1.97", "O–H 1.12", "N–H 1.38"]}, {"between": ["the reactants' complex", "intermediate 2"], "is_a_saddle": true, "energy_kJ_per_mol": 94.5, "changing_bonds_ang": ["O–H 1.52", "O–H 1.51", "O–H 1.03", "O–H 1.26", "O–H 1.16", "O–H 1.03"]}]}, "starts_in_the_search": 10024, "series": ["Si–OH, with OH or OSiH₃ on the centre, in which what changes is the number of OSiH₃ groups on the centre", "Si(OSiH₃)₃–OH with each etchant"], "structures_ang": {"the separate cluster": ["O -2.136 1.673 -0.412", "Si -0.853 0.694 -0.181", "O -0.679 -0.334 -1.424", "Si -0.400 -1.881 -1.924", "O -1.164 -0.119 1.180", "Si -0.639 -0.753 2.608", "O 0.509 1.562 -0.025", "Si 2.131 1.660 -0.311", "H -2.162 2.243 -1.194", "H -0.120 -2.741 -0.749", "H 0.766 -1.879 -2.837", "H -1.598 -2.378 -2.639", "H -0.802 -2.225 2.562", "H 0.788 -0.408 2.813", "H -1.459 -0.191 3.706", "H 2.403 2.894 -1.083", "H 2.575 0.473 -1.080", "H 2.839 1.712 0.989"], "the reactants' complex": ["Si 0.775 -3.132 1.751", "O 0.341 -1.674 1.095", "Si 0.499 -0.924 -0.378", "O 1.132 -2.055 -1.386", "Si 0.691 -3.096 -2.585", "O -1.033 -0.656 -0.900", "Si -2.211 0.453 -1.180", "O 1.375 0.387 -0.277", "O 1.685 1.794 1.755", "N 0.420 2.329 2.030", "O -0.300 3.820 -0.196", "O 1.130 2.379 -1.990", "O -1.120 0.100 2.711", "H 0.201 -4.243 0.954", "H 0.235 -3.165 3.129", "H 2.251 -3.261 1.781", "H 1.845 -3.983 -2.859", "H 0.339 -2.342 -3.813", "H -0.474 -3.909 -2.161", "H -2.370 1.350 -0.010", "H -1.880 1.266 -2.376", "H -3.477 -0.279 -1.418", "H 0.065 2.894 1.209", "H 1.557 1.179 0.906", "H -0.256 1.561 2.281", "H 0.517 2.956 2.839", "H -1.243 3.762 -0.412", "H 0.166 3.331 -0.927", "H 0.616 2.071 -2.752", "H 1.232 1.576 -1.397", "H -2.034 0.109 2.388", "H -0.673 -0.600 2.188"], "saddle 1": ["Si -0.631 -0.559 3.705", "O -1.049 -0.334 2.136", "Si -0.332 -0.038 0.661", "O -1.063 1.370 0.232", "Si -2.230 2.312 0.924", "O -0.875 -1.309 -0.225", "Si -1.845 -2.609 0.077", "O 1.230 0.001 1.090", "O 0.624 0.396 -1.548", "N -0.471 0.505 -2.385", "O 2.187 -1.691 -2.064", "O 3.533 0.099 -0.348", "O 2.458 2.308 -1.686", "H 0.245 -1.748 3.856", "H 0.079 0.630 4.241", "H -1.876 -0.772 4.480", "H -1.796 2.793 2.257", "H -3.498 1.556 1.061", "H -2.438 3.469 0.023", "H -1.889 -3.413 -1.167", "H -1.292 -3.431 1.180", "H -3.216 -2.168 0.430", "H -1.039 -0.358 -2.350", "H 1.699 1.656 -1.711", "H -1.079 1.284 -2.081", "H -0.192 0.671 -3.364", "H 1.518 -0.966 -1.904", "H 1.857 -2.452 -1.564", "H 3.284 -0.616 -0.973", "H 2.007 0.068 0.479", "H 2.728 2.420 -2.610", "H 3.362 0.926 -0.853"], "intermediate 1": ["Si -0.645 1.635 -1.584", "O -0.024 0.673 -0.402", "Si -0.657 -0.635 0.413", "O -0.312 -2.116 -0.291", "Si -1.143 -3.008 -1.401", "O -2.207 -0.522 -0.339", "Si -3.759 -0.328 0.117", "O -1.311 -0.461 1.939", "O 0.989 -0.800 1.323", "N 2.060 -1.240 0.550", "O 1.673 1.546 2.594", "O 3.275 0.745 -0.953", "O 2.673 2.977 0.494", "H -1.854 2.365 -1.127", "H -0.973 0.863 -2.807", "H 0.405 2.629 -1.917", "H -1.342 -2.265 -2.668", "H -0.311 -4.205 -1.678", "H -2.456 -3.456 -0.878", "H -4.227 -1.436 0.992", "H -3.975 0.954 0.838", "H -4.600 -0.319 -1.108", "H -0.695 -0.545 2.681", "H 1.415 0.695 2.163", "H 1.730 -2.011 -0.057", "H 2.794 -1.600 1.173", "H 2.260 2.529 1.275", "H 0.849 1.898 2.964", "H 2.888 0.824 -1.838", "H 2.470 -0.467 -0.050", "H 1.954 3.479 0.080", "H 3.056 1.599 -0.497"], "saddle 2": ["Si 1.270 1.379 -1.971", "O 0.020 0.708 -1.133", "Si -0.200 0.409 0.488", "O 0.464 -1.014 1.079", "Si 1.904 -1.227 1.876", "O 1.175 1.340 0.967", "Si 1.517 2.713 1.781", "O -1.750 -0.451 0.130", "O -1.130 1.435 1.543", "N -2.526 1.215 1.599", "O -0.389 -3.311 -0.247", "O -2.512 -0.835 -2.406", "O -0.421 -2.522 -2.863", "H 0.927 1.256 -3.409", "H 1.445 2.816 -1.646", "H 2.542 0.660 -1.719", "H 1.958 -2.673 2.203", "H 1.956 -0.453 3.137", "H 3.068 -0.893 1.024", "H 1.212 2.594 3.230", "H 2.972 2.974 1.634", "H 0.777 3.883 1.240", "H -0.144 -2.507 0.266", "H -2.780 1.017 2.573", "H -2.498 0.230 0.774", "H -2.999 2.076 1.302", "H 0.291 -3.965 -0.028", "H -0.332 -2.832 -1.926", "H -2.426 -0.034 -2.944", "H -2.031 -0.529 -0.824", "H 0.399 -2.040 -3.049", "H -1.755 -1.415 -2.681"], "intermediate 2": ["Si 1.236 1.313 -2.026", "O 0.010 0.679 -1.124", "Si -0.168 0.473 0.511", "O 0.453 -0.948 1.137", "Si 1.850 -1.158 2.012", "O 1.221 1.394 0.932", "Si 1.553 2.792 1.709", "O -1.758 -0.472 0.137", "O -1.101 1.510 1.490", "N -2.512 1.355 1.635", "O -0.183 -3.250 -0.336", "O -2.443 -0.801 -2.359", "O -0.395 -2.474 -2.944", "H 0.854 1.125 -3.447", "H 1.415 2.762 -1.766", "H 2.514 0.605 -1.773", "H 1.850 -2.587 2.409", "H 1.859 -0.320 3.232", "H 3.057 -0.892 1.198", "H 3.009 3.047 1.569", "H 0.819 3.943 1.123", "H 1.231 2.715 3.158", "H -0.010 -2.452 0.213", "H -2.680 1.278 2.642", "H -2.473 0.045 0.639", "H -2.922 2.244 1.333", "H 0.546 -3.856 -0.133", "H -0.225 -2.772 -2.014", "H -3.260 -1.317 -2.442", "H -2.039 -0.570 -0.831", "H 0.409 -2.006 -3.214", "H -1.718 -1.407 -2.668"], "saddle 3": ["Si -2.705 -0.790 0.508", "O -1.095 -0.554 0.184", "Si -0.173 0.618 -0.507", "O 0.624 -0.268 -1.669", "Si 0.718 -1.834 -2.155", "O -0.976 1.698 -1.432", "Si -1.171 1.914 -3.059", "O -1.181 1.845 1.129", "O 1.122 1.208 0.353", "N 2.460 0.774 0.054", "O 0.433 -1.601 2.441", "O -0.172 0.880 3.437", "O 2.950 -1.583 1.373", "H -2.960 -0.584 1.951", "H -3.020 -2.192 0.148", "H -3.530 0.136 -0.300", "H 1.267 -2.691 -1.075", "H -0.620 -2.344 -2.543", "H 1.622 -1.886 -3.328", "H -1.700 0.680 -3.687", "H 0.119 2.279 -3.692", "H -2.141 3.019 -3.234", "H -0.835 1.563 2.020", "H 2.986 -2.292 0.713", "H 2.561 0.778 -0.967", "H 3.035 1.547 0.400", "H 1.368 -1.642 2.117", "H -0.975 2.789 1.053", "H -0.081 -1.445 1.628", "H 0.080 -0.038 3.157", "H -0.828 0.759 4.140", "H 2.815 -0.741 0.842"], "the products' complex": ["Si -0.348 2.817 -1.543", "O 0.295 1.569 -0.661", "Si 0.531 1.049 0.856", "O 0.675 -0.556 0.809", "Si 1.239 -1.913 1.564", "O 1.826 1.738 1.521", "Si 3.148 2.714 1.364", "O -2.510 -0.701 -0.792", "O -0.718 1.513 1.837", "N -2.004 0.977 1.465", "O -1.838 -3.303 -0.069", "O -0.401 -0.683 -2.519", "O 0.081 -3.339 -2.043", "H -1.804 2.603 -1.701", "H -0.100 4.097 -0.838", "H 0.318 2.818 -2.863", "H 0.180 -2.459 2.441", "H 2.430 -1.563 2.374", "H 1.606 -2.900 0.527", "H 3.108 3.389 0.046", "H 3.120 3.716 2.453", "H 4.368 1.881 1.471", "H -2.359 -1.619 -0.469", "H -2.312 0.455 2.291", "H -2.296 -0.117 -0.023", "H -2.614 1.798 1.410", "H -2.503 -3.980 -0.262", "H -1.144 -3.415 -0.766", "H 0.257 -0.136 -2.060", "H -1.194 -0.633 -1.923", "H 0.957 -3.441 -1.642", "H 0.006 -2.374 -2.255"]}, "run_times": ["search by a learned potential (OrbMol-v2) plus a model of solvation (32 atoms): 1,325 s on 32 vCPUs (Intel Xeon).", "convergence of saddles, with the descents to their ends, by B3LYP-D4 in C-PCM water, in PySCF, 5 runs (32 atoms): 799 to 2,071 s each on 16 vCPUs (AMD EPYC, Intel Xeon).", "relaxation of the lowest candidates by B3LYP-D4 in C-PCM water, in PySCF, 4 runs (32 atoms): 608 to 826 s each on 16 vCPUs (AMD EPYC, Intel Xeon).", "vibrations by B3LYP-D4 in C-PCM water, in PySCF, 7 runs (32 atoms): 940 to 1,576 s each on 32 vCPUs (AMD EPYC, Intel Xeon).", "def2-TZVPD single points in PySCF, in four functionals in SMD water, and in ωB97M-V also in C-PCM and a vacuum, 8 runs (32 atoms): 759 to 969 s each on 8 vCPUs (AMD EPYC, Intel Xeon).", "search by a learned potential (OrbMol-v2) plus a model of solvation, 3 runs (14 to 20 atoms): 213 to 363 s each on 16 vCPUs (AMD EPYC).", "relaxation of the lowest candidates by B3LYP-D4 in C-PCM water, in PySCF, 2 runs (18 to 20 atoms): 252 to 395 s each on 8 vCPUs (AMD EPYC).", "vibrations by B3LYP-D4 in C-PCM water, in PySCF, 2 runs (18 to 20 atoms): 315 to 373 s each on 16 vCPUs (AMD EPYC, Intel Xeon).", "relaxation of the lowest candidates by B3LYP-D4 in C-PCM water, in PySCF, 3 runs (3 to 14 atoms): 17 to 138 s each on 4 vCPUs (AMD EPYC).", "vibrations by B3LYP-D4 in C-PCM water, in PySCF, 3 runs (3 to 14 atoms): 7 to 194 s each on 4 vCPUs (AMD EPYC, Intel Xeon).", "search by a learned potential (OrbMol-v2) plus a model of solvation, 2 runs (3 to 5 atoms): 10 to 72 s each on 4 vCPUs (AMD EPYC).", "def2-TZVPD single points in PySCF, in four functionals in SMD water, and in ωB97M-V also in C-PCM and a vacuum, 5 runs (3 to 20 atoms): 18 to 467 s each on 4 vCPUs (AMD EPYC, Intel Xeon)."]}